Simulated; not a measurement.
{"formula": "Ce15B8N25", "space_group": "R-3c", "property": "a calculation that gave no result", "of": "relaxed structure and ground state", "method": {"name": "B3LYP", "program": "The DFT code and perhaps", "in_general": "The crystal is relaxed with density functional theory in a plane-wave PAW code, using B3LYP, a hybrid functional that was fitted to molecules, with a fifth of exact exchange, with spin. DFT starts from a learned potential's guess (PET-MAD or PET-OMat) where that lies near the starting structure, and from the starting structure too where the guess goes far. A few collinear magnetic orders are tried wherever a moment survives, and the relaxation keeps the starting symmetry unless such an order lowers it. All this is at 0 K, for perfectly ordered crystals, without zero-point energy, spin–orbit coupling, a Hubbard U or long-range dispersion forces. Here r²SCAN relaxes each crystal first and searches its magnetic orders. B3LYP then relaxes it again on a coarser k-mesh, and its energy is corrected to the usual mesh by the change that r²SCAN shows between the two. In HSE06, where we tested it, that leaves an error of about 2 meV per atom in an insulator, and up to 20 in a metal. Where both functionals give a crystal no moments and a gap of over 0.15 eV, and r²SCAN shows that the coarser mesh displaces its structure, that is corrected in the same way."}, "notes": ["Its times may leave out other runs that it had begun."], "structure": {"relaxed_in": null, "starting_structure": "a measured one from the Crystallography Open Database", "before_relaxation": {"space_group": "R-3c", "cell": {"a": 14.5, "c": 21.155}, "sites": [["Ce", "18e", 0.1494, 0, 0.25], ["Ce", "36f", 0.0018, 0.2597, 0.8373], ["Ce", "36f", 0.0161, 0.158, 0.0719], ["B", "12c", 0, 0, 0.165], ["B", "36f", 0.029, 0.469, 0.626], ["N", "6b", 0, 0, 0], ["N", "36f", 0.003, 0.207, 0.957], ["N", "36f", 0.0077, 0.4833, 0.4203], ["N", "36f", 0.0147, 0.1063, 0.8333], ["N", "36f", 0.044, 0.453, 0.821]]}}, "notes_on_the_results": {"notes": ["It was stopped before it finished."]}, "run_times": {"this_calculation": ["The learned potential PET-MAD, first guess at the structure, which DFT may not use (96 atoms): 20 s on 4 vCPUs (AMD EPYC).", "r²SCAN single point, 29 runs (96 atoms): from 2.2 min (32 k-points, light settings) to 69 min (72 k-points, spin-polarised) on 16 vCPUs, summing to 7.4 h.", "r²SCAN single point, 141 runs (96 atoms, spin-polarised): from 3.6 min to 4.1 h (both of those: 32 k-points, light settings) on 32 vCPUs, summing to 226 h.", "r²SCAN relaxation, 2 runs (96 atoms, 50 k-points): 12 min (8 steps) and 2.8 h (spin-polarised, 9 steps) on 16 vCPUs.", "r²SCAN relaxation (96 atoms, 50 k-points, spin-polarised, 12 steps): 8.9 h on 32 vCPUs (AMD EPYC).", "r²SCAN single point, with its SCF unconverged, 137 runs (96 atoms, spin-polarised): from 7.8 min (3×3×3 k-mesh) to 2.4 h (32 k-points, light settings) on 16 vCPUs, summing to 90 h.", "r²SCAN single point, with its SCF unconverged, 6 runs (96 atoms, spin-polarised): from 54 min (80 k-points) to 4.1 h (108 k-points) on 32 vCPUs, summing to 16 h.", "r²SCAN relaxation, with its SCF unconverged, 3 runs (96 atoms, 50 k-points, spin-polarised): 31 min to 1.9 h each on 16 vCPUs (AMD EPYC), summing to 4.0 h.", "r²SCAN relaxation, out of memory (96 atoms, 50 k-points, spin-polarised): 6 s on 32 vCPUs (Intel Xeon).", "r²SCAN single point, out of memory, 3 runs (96 atoms, spin-polarised): from 4 s (80 k-points) to 5 s (108 k-points) on 32 vCPUs, summing to 14 s.", "r²SCAN+U single point, 10 runs (96 atoms): from 5.1 min (32 k-points, light settings) to 66 min (32 k-points, spin-polarised, light settings) on 16 vCPUs, summing to 3.1 h.", "r²SCAN+U single point, 84 runs (96 atoms, spin-polarised): from 8.3 min to 4.4 h (both of those: 32 k-points, light settings) on 32 vCPUs, summing to 175 h.", "r²SCAN+U search for the lowest filling of the orbitals (96 atoms, 4 k-points, spin-polarised, light settings): 24 min on 32 vCPUs (AMD EPYC).", "r²SCAN+U search for the lowest filling of the orbitals (96 atoms, 4 k-points, spin-polarised, light settings): 30 min on 16 vCPUs (Intel Xeon).", "r²SCAN+U single point, with its SCF unconverged, 32 runs (96 atoms, spin-polarised): from 16 min (3×3×3 k-mesh) to 2.1 h (32 k-points, light settings) on 16 vCPUs, summing to 36 h.", "r²SCAN+U single point, with its SCF unconverged, 54 runs (96 atoms, spin-polarised): from 28 min to 93 min (both of those: 32 k-points, light settings) on 32 vCPUs, summing to 48 h.", "r²SCAN+U single point, out of memory, 4 runs (96 atoms, spin-polarised): from 3 s (32 k-points, light settings) to 25 s (108 k-points) on 32 vCPUs, summing to 35 s.", "PBEsol+U single point, with its SCF unconverged, 2 runs (96 atoms, 4 k-points, spin-polarised): 78 to 81 min each on 16 vCPUs.", "B3LYP single point, 2 runs (96 atoms, 4 k-points, spin-polarised): 56 to 73 min each on 32 vCPUs (AMD EPYC).", "B3LYP single point, with its SCF unconverged, 3 runs (96 atoms, 4 k-points, spin-polarised): 10 to 30 min each on 32 vCPUs (AMD EPYC), summing to 66 min.", "PBEsol+U single point (96 atoms, 4 k-points, spin-polarised): 15 min on 16 vCPUs (AMD EPYC).", "PBEsol+U single point (96 atoms, 4 k-points, spin-polarised): 58 min on 32 vCPUs (AMD EPYC).", "PBEsol+U search for the lowest filling of the orbitals, with its SCF unconverged, 2 runs (96 atoms, 4 k-points, spin-polarised, light settings): 11 min each on 4 vCPUs (Intel Xeon).", "B3LYP single point, unfinished (96 atoms, 4 k-points, spin-polarised): 10 h on 32 vCPUs (AMD EPYC).", "B3LYP relaxation, 2 runs (96 atoms, 4 k-points, spin-polarised): 6.9 h (9 steps) and 9.3 h (14 steps) on 32 vCPUs.", "Together these used 18480 vCPU-hours."]}}